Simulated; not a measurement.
{"formula": "Ag3SbS4", "space_group": "Pmn2_1", "property": "elastic stiffness", "method": {"name": "r²SCAN, from the stresses under strains of about 1% with the atoms relaxed, at 0 K", "program": "dft", "known_error": "In our tests of r²SCAN on semiconductors and insulators without moments, the bulk modulus was typically 6% from the measured one (167 crystals), and the shear modulus 4%, mostly too high (57)."}, "notes": ["The constants are the independent ones, in Voigt's notation, with x along a and y in the plane of a and b.", "The first three moduli are a polycrystal's, as Hill's means of Reuss's and Voigt's bounds, and they give the sound speeds and the Debye temperature. The hydrostatic bulk modulus is a single crystal's, in the limit of zero pressure. The minimum conductivity is Cahill's estimate of what vibrations alone would carry in the same solid fully disordered, at high temperature, and isn't the crystal's.", "An elastically stable crystal can still have unstable vibrations.", "The values leave out spin–orbit coupling.", "The remaining notes are on the crystal's structure and ground state.", "r²SCAN puts Cu's and Ag's filled d levels too high, so such a compound's gap is typically 0.6 to 1.1 eV too narrow, and can close."], "values": {"bulk_modulus_GPa": 50.8, "shear_modulus_GPa": 11.8, "young_modulus_GPa": 32.8, "poisson_ratio": 0.39, "elastically_stable": true, "elastic_constants_GPa": {"C11": 63.4, "C12": 43.2, "C13": 36.5, "C22": 68.3, "C23": 43.8, "C33": 81.2, "C44": 10.1, "C55": 10.8, "C66": 9.9}, "density_g_per_cm3": 4.92, "hydrostatic_bulk_modulus_GPa": 50.5, "bulk_modulus_bounds_GPa": [50.5, 51.1], "shear_modulus_bounds_GPa": [11.4, 12.1], "universal_anisotropy_index": 0.32, "bulk_over_shear_modulus": 4.31, "young_moduli_along_x_y_z_GPa": [34.6, 32.9, 51.0], "linear_compressibilities_along_x_y_z_per_TPa": [8.9, 5.63, 5.28], "longitudinal_sound_speed_km_per_s": 3.68, "transverse_sound_speed_km_per_s": 1.55, "mean_sound_speed_km_per_s": 1.75, "debye_temperature_K": 180, "minimum_lattice_thermal_conductivity_W_per_m_K": 0.45}, "structure": {"cell": {"a": 8.063, "b": 7.106, "c": 6.762}, "sites": [["Ag", "2a", 0, 0.1532, 0], ["Ag", "4b", 0.2424, 0.3209, 0.4792], ["Sb", "2a", 0, 0.8233, 0.4928], ["S", "2a", 0, 0.1339, 0.6206], ["S", "2a", 0, 0.8206, 0.1428], ["S", "4b", 0.2404, 0.6618, 0.6065]], "relaxed_in": "r²SCAN", "starting_structure": "a calculated one from the Open Quantum Materials Database"}, "ground_state": {"method": "r²SCAN", "program": "dft", "energy_above_hull_meV_per_atom": 9, "magnetic_order": "none"}, "run_times": {"this_property": ["r²SCAN relaxation in a fixed cell for the elastic constants, 7 runs (16 atoms, 150 k-points): from 29 s (3 steps) to 67 s (5 steps) on 16 vCPUs (AMD EPYC), summing to 6.8 min.", "r²SCAN single point for the elastic constants (16 atoms, 150 k-points): 44 s on 4 vCPUs (AMD EPYC).", "Together these used 1.9 vCPU-hours."]}}